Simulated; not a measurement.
{"formula": "YMnCoGe2", "space_group": "I-4m2", "property": "magnetic ground state among collinear orders", "method": {"name": "r²SCAN", "program": "dft", "known_error": "On metals of V to Ni other than oxides and halides in our tests, it told rightly whether a magnet has a net moment or is an antiferromagnet in 82 of 96, made strong magnets' net moments 14% too large on average, and gave moments to 13 of 22 that have no magnetic order. Its competing phases and elements may have used any of our builds. Put on one zero, their energies agreed within 0.13 meV per atom in nine of ten, but about one magnetic run in fifty ended in another state."}, "notes": ["The moments are spins alone, and a site's is that within a sphere whose radius is about 0.4 of its atom's shortest bond.", "r²SCAN puts the magnetic metals Cr, Fe and Co too low in energy beside many of their compounds, so one that has been made can seem unstable, most of all where that element is among its competing phases.", "Plain r²SCAN's moments in the antiferromagnetic metals that we tested were about right where the measured ones are large, but 1 to 2 μB too high where those are about 2 μB or less. Plain r²SCAN also gives moments, small or large, to many metals that have no magnetic order."], "caution": "Some of these results are doubtful; see the notes after them.", "values": {"magnetic_order": "antiferromagnetic", "kind_of_order_is_decided_in_this_method": true, "net_moment_μB_per_formula_unit": 0.0, "site_moments_μB": {"Mn": [3.34, -3.34], "Co": [1.11, -1.11], "Ge": [0.06, -0.06]}, "list_of_orders": [{"order": "the ground state's order (spins opposed in all of the Co–Mn pairs at 2.81 Å, none of the Mn–Mn pairs at 3.97 Å and none of the Co–Mn pairs at 5.31 Å)", "energy_meV_per_magnetic_atom": -15.3}, {"order": "parallel spins (1.4 μB on Co)", "energy_meV_per_magnetic_atom": 0}, {"order": "spins opposed in half of the Co–Mn pairs at 2.81 Å, half of the Mn–Mn pairs at 3.97 Å and half of the Co–Mn pairs at 5.31 Å", "energy_meV_per_magnetic_atom": 9.7}]}, "structure": {"cell": {"a": 3.995, "c": 10.511}, "sites": [["Y", "2a", 0, 0, 0], ["Mn", "2c", 0, 0.5, 0.25], ["Co", "2d", 0, 0.5, 0.75], ["Ge", "4e", 0, 0, 0.3799]], "relaxed_in": "r²SCAN", "starting_structure": "a calculated one from the Alexandria database"}, "ground_state": {"method": "r²SCAN", "program": "dft", "energy_above_hull_meV_per_atom": 12}, "notes_on_the_results": {"notes": ["By their coarse meshes of k-points, the list's energies can be several meV off.", "Spins are opposed in all of the Co–Mn pairs at 2.82 Å and in none of the Co–Co pairs at 3.99 Å. The spins form alternating (100) layers, 2.0 Å apart.", "This is the lowest state found from nine collinear starts. The list's distances and energies, per Mn or Co atom, are from rougher runs with fewer k-points, on the structure relaxed from parallel spins. With the two compared states relaxed and with the full k-points, this state lies 22 meV per Mn or Co atom below parallel spins. The list leaves out further states, from +13.2 up."]}}